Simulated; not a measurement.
{"formula": "Mg2Ru5P3", "space_group": "Cmc2_1", "property": "Mössbauer parameters", "of": {"nucleus": "99Ru"}, "method": {"name": "r²SCAN", "program": "dft", "known_error": "In our tests its isomer shifts missed 11 measured ones by 0.06 mm/s on average, of a range of 1.9."}, "notes": ["The parameters are for atoms at rest. Velocities are for the γ ray of 89.4 keV. The coupling is eQVzz, for the excited level's tabulated quadrupole moment Q of +231 mb (Stone, IAEA, INDC(NDS)-0833, 2021). A site's number counts its element's sites in the structure's order.", "The isomer shift is against Ru metal, from the density at the nucleus by a straight line that is fitted to the measured shifts of 11 sites. Four of those are complex ions, which we calculated in salts of our own choice. We haven't compared this nucleus's calculated couplings with measured ones.", "Where the asymmetry is near 1, the signs and Vzz's axis say little."], "values": {"sites": {"Ru1": {"isomer_shift_mm_per_s": -0.36, "quadrupole_coupling_mm_per_s": 0.13, "Vzz_1e21_V_per_m2": 1.72, "asymmetry": 0.96, "Vzz_axis": "at 57° to its shortest bond (to P)"}, "Ru2": {"isomer_shift_mm_per_s": -0.43, "quadrupole_coupling_mm_per_s": 0.43, "Vzz_1e21_V_per_m2": 5.6, "asymmetry": 0.27, "Vzz_axis": "at 53° to its shortest bond (to P)"}, "Ru3": {"isomer_shift_mm_per_s": -0.4, "quadrupole_coupling_mm_per_s": 0.35, "Vzz_1e21_V_per_m2": 4.54, "asymmetry": 0.13, "Vzz_axis": "at 73° to its shortest bond (to P)"}, "Ru4": {"isomer_shift_mm_per_s": -0.61, "quadrupole_coupling_mm_per_s": 0.15, "Vzz_1e21_V_per_m2": 1.89, "asymmetry": 0.54, "Vzz_axis": "at 80° to its shortest bond (to P)"}, "Ru5": {"isomer_shift_mm_per_s": -0.38, "quadrupole_coupling_mm_per_s": -0.4, "Vzz_1e21_V_per_m2": -5.18, "asymmetry": 0.11, "Vzz_axis": "at 15° to its shortest bond (to P)"}}, "mean_isomer_shift_mm_per_s": -0.44}, "structure": {"cell": {"a": 3.888, "b": 23.279, "c": 6.085}, "sites": [["Mg", "4a", 0, 0.0215, 0], ["Mg", "4a", 0, 0.3273, 0.0187], ["Ru", "4a", 0, 0.0941, 0.3649], ["Ru", "4a", 0, 0.2046, 0.8092], ["Ru", "4a", 0, 0.2073, 0.2469], ["Ru", "4a", 0, 0.3714, 0.5305], ["Ru", "4a", 0, 0.446, 0.1636], ["P", "4a", 0, 0.1078, 0.7522], ["P", "4a", 0, 0.273, 0.53], ["P", "4a", 0, 0.456, 0.7841]], "relaxed_in": "r²SCAN", "starting_structure": "a calculated one from the Alexandria database"}, "ground_state": {"method": "r²SCAN", "program": "dft", "energy_above_hull_meV_per_atom": 41, "magnetic_order": "none"}, "notes_on_the_results": {"notes": ["By Löwdin's projections, Ru2's d orbitals hold 7.61 electrons, and dxy + dx²−y² − (dxz + dyz)/2 − dz² is −0.02, with z along the axis of Vzz; Ru3's d orbitals hold 7.59 electrons, and dxy + dx²−y² − (dxz + dyz)/2 − dz² is −0.02, with z along the axis of Vzz; Ru5's d orbitals hold 7.70 electrons, and dxy + dx²−y² − (dxz + dyz)/2 − dz² is 0.00, with z along the axis of Vzz. These counts move charge from anions to cations, so they compare only between sites with like neighbours, and to about 0.03 electron. A positive imbalance makes Vzz more positive, but uneven p orbitals, which aren't counted, often outweigh it."]}, "run_times": {"this_property": ["r²SCAN single point with electric field gradients, 2 runs (20 atoms): 40 s (360 k-points) and 75 s (972 k-points) on 16 vCPUs (Intel Xeon).", "r²SCAN single point (20 atoms, 360 k-points): 68 s on 16 vCPUs (Intel Xeon).", "Together these used 49 vCPU-minutes."]}}